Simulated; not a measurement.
{"formula": "AgIn0.35Ga0.65Te2", "space_group": "I-42d", "property": "random alloy", "of": {"alloy": "AgIn1-xGaxTe2", "x": 0.65}, "method": {"name": "r²SCAN+rVV10 on a special quasirandom cell of 80 atoms, at 0 K and without the entropy of mixing; the gap is HSE06's without spin–orbit coupling, self-consistent on one k-point, plus what a dense mesh adds in the end members, and with degenerate band edges averaged", "program": "The DFT code, and icet 4.0 for the arrangement", "known_error": "In our tests on 14 alloys of tetrahedral semiconductors, the gap (with spin–orbit coupling, where that was calculated) was on average 0.2 eV narrower than the measured one (mostly at low temperature); outside the nitrides the bowing was on average 0.1 eV off, and usually too small; and six alloys' interaction parameters lay on average 0.03 eV from those fitted to phase diagrams, usually above."}, "notes": ["The gap with spin–orbit coupling is HSE06's, less the 0.18 eV that the coupling takes from the end members' gaps in r²SCAN+rVV10, in proportion.", "The distances are means over each shared site's 4 nearest atoms.", "The formation energy is relative to fcc Ag, α-Ga, fcc In and trigonal Te."], "values": {"band_gap_eV": 1.13, "band_gap_with_spin_orbit_eV": 0.95, "gap_type": "direct", "valence_top_at": "Γ", "conduction_bottom_at": "Γ", "bowing_at_this_x_eV": 0.1, "end_members_gaps_in_this_structure_eV": {"AgInTe2": 0.99, "AgGaTe2": 1.25}, "mixing_energy_meV_per_atom": 2.9, "interaction_parameter_eV_per_shared_site": 0.051, "formation_energy_eV_per_atom": -0.307, "density_g_per_cm3": 5.96, "volume_Å3_per_atom": 31.27, "volume_above_vegards_law_percent": 0.0, "mean_nearest_neighbour_distances_Å": {"In–Te": 2.79, "Ga–Te": 2.64}}, "structure": {"cell": {"a": 6.377, "c": 12.303}, "sites": [["Ag", "4a", 0, 0, 0], [{"In": 0.35, "Ga": 0.65}, "4b", 0, 0, 0.5], ["Te", "8d", 0.2603, 0.25, 0.125]], "relaxed_in": "r²SCAN+rVV10", "starting_structure": "one between the relaxed AgInTe2 and AgGaTe2, both begun in the structure of AgInTe2, which is a measured one from the Crystallography Open Database"}, "ground_state": {"method": "r²SCAN+rVV10", "program": "dft", "energy_above_hull_meV_per_atom": 3}, "notes_on_the_results": {"notes": ["The structure is the supercell's average, in AgInTe2's symmetry, and the atoms lie up to 0.18 Å from its sites. A learned potential took the relaxation's first steps, and DFT finished it."]}, "run_times": {"this_property": ["r²SCAN+rVV10 single point, 4 runs (8 atoms): from 6 s (32 k-points, spin-polarised) to 13 s (128 k-points) on 4 vCPUs, summing to 37 s.", "r²SCAN+rVV10 relaxation (8 atoms, 75 k-points, 4 steps): 10 s on 4 vCPUs (AMD EPYC 9R45).", "r²SCAN+rVV10 single point with band energies, 2 runs (8 atoms, 5×5×5 k-mesh): 11 s (bands at 3 k-points) and 65 s (bands at 61 k-points) on 4 vCPUs.", "r²SCAN+rVV10+SOC single point with band energies, 2 runs (8 atoms, 75 k-points): 10 s (bands at 9 k-points) and 49 s (with a search for the band edges over many further k-points) on 16 vCPUs.", "The learned potential PET-MAD, first guess at the structure, which DFT may not use (8 atoms): 14 s on 4 vCPUs (AMD EPYC).", "r²SCAN+rVV10 single point, 5 runs (8 atoms): from 9 s (147 k-points) to 17 s (80 k-points) on 4 vCPUs (AMD EPYC), summing to 66 s.", "r²SCAN+rVV10 relaxation (8 atoms, 75 k-points, 5 steps): 14 s on 4 vCPUs (AMD EPYC).", "r²SCAN+rVV10 relaxation (80 atoms, 2×2×2 k-mesh, 5 steps): 2.2 min on 16 vCPUs (AMD EPYC).", "r²SCAN+rVV10 single point with band energies, 4 runs (8 atoms): from 7 s (10 k-points, bands at 2 k-points) to 22 s (5×5×5 k-mesh, bands at 61 k-points) on 4 vCPUs (AMD EPYC), summing to 45 s.", "r²SCAN+rVV10 single point with band energies (80 atoms, 1 k-point, bands at 1 k-point): 21 s on 16 vCPUs (AMD EPYC).", "The learned potential PET-MAD, relaxations of the shaken end members, with the choice of their supercell (80 atoms): 46 s on 4 vCPUs (AMD EPYC).", "HSE06 single point with band energies, 4 runs (8 atoms, bands at 2 k-points): from 20 s (75 k-points) to 22 s (10 k-points) on 16 vCPUs (AMD EPYC), summing to 85 s.", "icet and the learned potential PET-MAD, search for a special quasirandom structure, and its relaxation to start DFT from (80 atoms): 48 s on 4 vCPUs (AMD EPYC).", "r²SCAN+rVV10+SOC single point with band energies, 2 runs (8 atoms, 10 k-points, bands at 2 k-points): 21 to 22 s each on 4 vCPUs (AMD EPYC).", "HSE06 single point with unfolded bands (80 atoms, 1 k-point, bands at 1 k-point): 20 min on 32 vCPUs (AMD EPYC).", "Together these used 13 vCPU-hours.", "Of these, the runs added for a random alloy's supercell (methods run: r²SCAN+rVV10, a learned potential, HSE06, r²SCAN+rVV10+SOC) used 12 vCPU-hours.", "A calculation may also rest on runs that weren't added for it.", "Its runs, timed or not, include those on its pure end members."]}}